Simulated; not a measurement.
{"formula": "AgAu7Ga2Sb2", "space_group": "I4/mmm", "property": "Mössbauer parameters", "of": {"nucleus": "197Au"}, "method": {"name": "r²SCAN", "program": "dft", "known_error": "Those of linear gold(I) were 11 to 38% too small, and those of square-planar gold(III) up to 1.9 mm/s off, most of all where the measured one is near zero."}, "notes": ["Spin–orbit coupling is left out, which can move the gradients at and beside Au and Sb. In our tests it moved some heavy elements' by next to nothing, and Bi's in Bi₂Se₃ by over half.", "The line was fitted to shifts from −1.47 to +2.45 mm/s, so one outside that range may be further off."], "caution": "Some of these results are doubtful; see the notes after them.", "values": {"sites": {"Au1": {"isomer_shift_mm_per_s": null, "quadrupole_splitting_mm_per_s": -0.21}, "Au2": {"isomer_shift_mm_per_s": null, "quadrupole_splitting_mm_per_s": -2.25, "Vzz_1e21_V_per_m2": -21.3, "asymmetry": 0, "Vzz_axis": "along c (along its bonds to Ga and Sb)"}, "Au3": {"isomer_shift_mm_per_s": null, "quadrupole_splitting_mm_per_s": 0.71, "Vzz_1e21_V_per_m2": 6.63, "asymmetry": 0.29, "Vzz_axis": "along c"}}}, "structure": {"cell": {"a": 4.002, "c": 31.783}, "sites": [["Ag", "2a", 0, 0, 0], ["Au", "2b", 0, 0, 0.5], ["Au", "4e", 0, 0, 0.299], ["Au", "8g", 0, 0.5, 0.0699], ["Ga", "4e", 0, 0, 0.3768], ["Sb", "4e", 0, 0, 0.2123]], "relaxed_in": "r²SCAN", "starting_structure": "a calculated one from the Alexandria database"}, "ground_state": {"method": "r²SCAN", "program": "dft", "energy_above_hull_meV_per_atom": 68, "magnetic_order": "none"}, "notes_on_the_results": {"notes": ["The parameters are for atoms at rest. Velocities are for the γ ray of 77.3 keV. The splitting has the sign of eQVzz, for the ground level's tabulated quadrupole moment Q of +547 mb (Stone, IAEA, INDC(NDS)-0833, 2021). A site's number counts its element's sites in the structure's order.", "At Au1 the isomer shift comes out as +0.46 mm/s.", "At Au1, a coarser mesh of k-points changes the quadrupole splitting by 0.12 mm/s.", "So its gradient, in 10²¹ V/m², isn't given as a value: Vzz = −2.00 along c and η = 0.", "At Au2 the isomer shift comes out as +3.95 mm/s.", "At Au2, a coarser mesh of k-points changes the quadrupole splitting by 0.13 mm/s.", "At Au3 the isomer shift comes out as +1.68 mm/s.", "At Au3, a coarser mesh of k-points changes the quadrupole splitting by 0.07 mm/s.", "By Löwdin's projections in the DFT code, Au1's d orbitals hold 9.80 electrons, and dxy + dx²−y² − (dxz + dyz)/2 − dz² is +0.01, with z along the axis of Vzz; Au2's d orbitals hold 9.56 electrons, and dxy + dx²−y² − (dxz + dyz)/2 − dz² is +0.05, with z along the axis of Vzz; Au3's d orbitals hold 9.68 electrons, and dxy + dx²−y² − (dxz + dyz)/2 − dz² is −0.01, with z along the axis of Vzz. These counts move charge from anions to cations, so they compare only between sites with like neighbours, and to about 0.03 electron. A positive imbalance makes Vzz more positive, but uneven p orbitals, which aren't counted, often outweigh it.", "The isomer shift is against a source in Pt, from the density at the nucleus by a straight line that is fitted to the measured shifts of 12 sites. It misses those by nearly a fifth of their range, so the shift isn't given as a value."]}, "run_times": {"this_property": ["r²SCAN single point with electric field gradients (12 atoms, 784 k-points): 80 s on 4 vCPUs (Intel Xeon).", "r²SCAN single point with electric field gradients on a coarser k-mesh as a check (12 atoms, 324 k-points): 39 s on 4 vCPUs (Intel Xeon).", "r²SCAN single point (12 atoms, 324 k-points): 73 s on 4 vCPUs (Intel Xeon).", "Together these used 13 vCPU-minutes."]}}